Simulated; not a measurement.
{"material": "amorphous SiO₂/largely crystalline HfO₂ with an oxide layer of 75% Sm and 25% Ga", "family": "dipole layers between amorphous silica and largely crystalline hafnia", "design": {"dopant": "Sm", "codopant": "Ga", "share": 25}, "added_cations_1e14_per_cm2": {"Ga": 1.81, "Sm": 5.44}, "method": "Learned potentials made this structure. NEP89 quenched the two films, and PET-MAD relaxed them, and then, with every mass set to 25 u, melted the middle of the stack at 5000 K, held it at 3200 K for 4.5 ps, cooled it to 1400 K in 9 ps and then to 100 K, and relaxed it. r²SCAN in our DFT code at 500 eV (PAW, Γ point, dipole correction) then relaxed it for up to 12 steps, towards 0.12 eV/Å. Atoms tagged 0 stayed where the potentials put them, and those tagged 2 moved as one body. The undoped stacks' and crystalline oxides' values were calculated beforehand in our DFT code, with the same PAW files. A threshold shift is the vacuum step of a blank, which is the same stack with a layer of HfO₂, less this stack's. The learned potential is poor for open 4f shells, so it melted Y in place of Sm, and only the DFT relaxation tells the two apart. There Sm is trivalent, with its 4f electrons held in the core, so their levels are left out of the gap.", "check_against_measurements": "This method missed its check: for six elements, differences between mean shifts were 0.32 V off, where 0.25 was allowed and predicting no change gives 0.44. That supports a large change's direction, and not its size. The other quantities are unchecked. No measured shift was compared for Ga. No measured shift was compared for Sm.", "limits": "There is no silicon channel, gate metal or fixed charge, and the layer was put at the interface by hand. The potentials have no explicit long-range electrostatics. PET-MAD's energies favour large dipoles more than r²SCAN's do, so it probably exaggerates differences between layers. The slab's free faces can set its gap. The melt's height is fixed by an assumed volume for each oxide, which the added thickness mostly repeats.", "note": "This is one small glass. Its step scatters from glass to glass by 0.6 to 1.2 V, depending on the layer, so only the mean of many is a prediction. A state's shares are as our DFT code divides it among the atoms, and another division would give other shares.", "caution": "Some of these results are doubtful; see the notes after them.", "zero_of_the_shifts": "The blank only adds HfO₂ to HfO₂, which should shift nothing, yet its vacuum step lies 0.26 ± 0.05 V from that of the stack with no layer, for an unknown cause. So the zero of these shifts is unsure by about that much, and those from the blank were mostly more negative than the measured ones.", "threshold_shift_of_all_cells_V": {"mean": -0.354, "standard_error": 0.072, "cells": 126, "mean_from_the_stack_with_no_layer": -0.102}, "r2SCAN": {"vacuum_step_hafnia_less_silica_eV": -0.009, "slab_gap_eV": 3.588, "highest_filled_state_shares": {"O": 0.94, "Si": 0.0, "Hf": 0.02, "Ga": 0.01, "Sm": 0.03}, "lowest_empty_state_shares": {"O": 0.62, "Si": 0.16, "Hf": 0.01, "Ga": 0.05, "Sm": 0.16}, "threshold_shift_V": -1.853, "largest_force_left_eV_per_angstrom": 0.079, "dopants": {"Ga": {"effective_coordination_number": 3.96, "oxygen_bond_angstrom": 1.851, "share_of_its_oxygens_on_Si": 0.43, "share_of_its_oxygens_on_Hf": 0.43}, "Sm": {"effective_coordination_number": 4.96, "oxygen_bond_angstrom": 2.315, "share_of_its_oxygens_on_Si": 0.4, "share_of_its_oxygens_on_Hf": 0.56}}, "Si_O_Si_bridges": 43, "oxygens_on_one_Si": 10, "O_O_bonds": 0}, "structure_from_the_learned_potentials": {"cell_angstrom": [10.5, 10.5, 29.0], "elements": "O O O O Si O Si O O O O O Si O O Si Si Si O Si Si O O O Si O Si O O Si O O O Si O O O O O Si Si O O Si O O O O O Si Si O O O O O O Si Si O Si O O O Si Si O O Si O O Si O Hf Hf O O O O O O O O O O O O Hf O O Hf Hf O O O Hf Hf O O Hf O Hf Hf O Hf Hf Hf Hf O O Hf O Hf O O O O O O O O O O Hf O O O O Hf Hf Hf Hf O O O O Hf O Hf O O Hf O O O Ga O Sm O Sm O O O Sm Sm O O O O Sm Sm Ga O O", "tags": "01001111001000010100011011110001001000001110110010001011111100011010110121211222221112211222122211121112112111222212111121112122211212222221211111111111111111111111", "positions_angstrom": [[7.958, 3.794, 7.653], [6.26, 5.581, 11.186], [5.118, 6.359, 5.353], [9.864, 5.05, 6.102], [2.9, 9.684, 9.583], [0.704, 2.838, 9.676], [3.214, 4.466, 11.019], [6.148, 8.282, 10.067], [9.252, 0.925, 7.804], [0.346, 1.408, 5.671], [4.56, 3.763, 11.682], [6.62, 9.999, 7.667], [1.799, 3.466, 8.615], [5.679, 4.941, 7.442], [5.818, 0.955, 5.494], [0.354, 8.168, 12.213], [1.825, 1.175, 6.349], [6.908, 7.051, 10.928], [1.164, 7.209, 6.56], [4.845, 2.131, 6.045], [5.746, 4.946, 5.809], [6.304, 3.499, 9.676], [7.107, 2.891, 11.921], [1.703, 10.051, 6.354], [0.846, 1.34, 10.35], [3.408, 6.071, 10.765], [8.411, 6.794, 13.627], [8.973, 5.287, 13.325], [5.318, 7.782, 7.683], [0.31, 5.913, 7.134], [3.46, 8.271, 6.008], [0.434, 1.759, 11.841], [8.858, 8.914, 8.833], [5.643, 9.071, 8.616], [3.089, 8.702, 10.841], [2.117, 8.838, 8.433], [7.311, 4.863, 5.344], [4.976, 3.59, 5.293], [1.847, 2.175, 7.637], [2.095, 8.552, 6.835], [9.437, 7.522, 9.434], [0.876, 9.65, 12.489], [7.79, 0.701, 10.164], [9.296, 1.217, 6.175], [9.698, 7.765, 13.255], [3.094, 3.826, 9.504], [4.357, 10.012, 8.934], [9.771, 6.56, 8.159], [8.253, 6.694, 10.137], [6.4, 3.652, 8.126], [5.002, 7.804, 6.083], [8.697, 2.614, 5.599], [0.018, 7.808, 10.631], [8.28, 0.032, 5.625], [10.329, 0.185, 9.917], [8.554, 0.788, 12.733], [1.95, 4.301, 11.966], [8.939, 0.046, 9.139], [7.352, 1.21, 11.69], [1.683, 7.204, 12.555], [6.719, 10.214, 6.03], [3.318, 1.574, 5.771], [5.481, 2.404, 7.555], [7.787, 1.87, 14.969], [8.321, 0.441, 14.413], [8.514, 4.124, 6.156], [2.285, 0.61, 10.061], [6.064, 8.851, 5.405], [6.095, 3.972, 11.176], [7.25, 7.511, 12.477], [1.253, 4.799, 7.866], [3.113, 7.344, 11.703], [6.305, 2.504, 21.884], [8.699, 9.437, 19.365], [7.77, 2.502, 23.276], [2.149, 8.497, 16.474], [10.145, 4.161, 20.037], [1.052, 6.004, 21.887], [1.052, 9.509, 21.883], [1.055, 2.507, 21.893], [9.028, 9.517, 21.686], [3.816, 7.758, 23.642], [10.139, 0.78, 19.962], [10.175, 9.545, 17.916], [5.285, 6.017, 17.712], [6.622, 4.25, 23.706], [3.779, 9.518, 21.687], [0.793, 0.787, 18.137], [7.357, 2.416, 18.071], [3.814, 4.256, 23.653], [5.192, 7.752, 22.177], [7.775, 6.001, 23.275], [2.911, 4.612, 18.668], [1.377, 7.757, 23.695], [9.03, 2.505, 21.694], [5.186, 0.754, 22.176], [4.542, 4.295, 16.603], [4.748, 9.519, 17.913], [5.398, 0.785, 16.291], [10.436, 0.757, 22.178], [4.731, 0.8, 19.91], [3.752, 10.094, 16.121], [3.819, 9.288, 19.619], [6.628, 7.752, 23.702], [4.279, 6.047, 19.42], [6.126, 0.809, 18.204], [7.775, 9.506, 23.272], [3.736, 2.747, 19.566], [7.4, 9.769, 17.756], [4.693, 2.612, 17.906], [2.524, 6.004, 23.272], [6.302, 9.504, 21.887], [2.523, 2.506, 23.281], [9.062, 4.256, 23.65], [9.831, 0.078, 14.813], [1.37, 0.754, 23.705], [9.987, 2.391, 17.891], [4.007, 0.064, 14.215], [1.851, 2.332, 19.033], [8.518, 4.86, 18.103], [9.062, 0.754, 23.651], [10.281, 7.904, 20.008], [5.02, 4.265, 20.128], [9.2, 6.108, 19.445], [6.619, 0.754, 23.701], [2.068, 0.889, 16.509], [3.812, 0.757, 23.649], [1.374, 4.258, 23.707], [10.44, 7.757, 22.174], [8.779, 2.326, 19.551], [1.151, 8.078, 18.208], [10.438, 4.254, 22.181], [7.917, 7.56, 18.928], [9.029, 6.007, 21.69], [9.066, 7.758, 23.643], [3.782, 6.002, 21.69], [2.523, 9.509, 23.271], [3.779, 2.509, 21.695], [5.187, 4.251, 22.181], [0.408, 6.161, 18.204], [6.303, 6.0, 21.89], [0.929, 4.126, 18.282], [5.144, 7.779, 20.106], [4.793, 8.353, 15.461], [6.003, 0.59, 12.294], [0.307, 0.641, 13.366], [7.208, 9.816, 14.615], [6.615, 7.881, 16.827], [3.335, 5.503, 15.679], [5.569, 9.148, 13.419], [7.59, 0.66, 19.843], [1.049, 3.871, 16.383], [2.03, 9.912, 18.995], [2.95, 7.245, 14.826], [5.473, 1.91, 14.446], [6.165, 3.914, 15.601], [2.79, 7.479, 19.217], [0.783, 2.312, 14.159], [3.702, 2.899, 15.253], [0.088, 3.796, 12.724], [8.148, 3.561, 16.414], [1.955, 2.518, 15.531], [4.176, 7.474, 12.89], [7.739, 6.994, 15.075]]}, "structure_after_r2SCAN": {"cell_angstrom": [10.5, 10.5, 29.0], "elements": "O O O O Si O Si O O O O O Si O O Si Si Si O Si Si O O O Si O Si O O Si O O O Si O O O O O Si Si O O Si O O O O O Si Si O O O O O O Si Si O Si O O O Si Si O O Si O O Si O Hf Hf O O O O O O O O O O O O Hf O O Hf Hf O O O Hf Hf O O Hf O Hf Hf O Hf Hf Hf Hf O O Hf O Hf O O O O O O O O O O Hf O O O O Hf Hf Hf Hf O O O O Hf O Hf O O Hf O O O Ga O Sm O Sm O O O Sm Sm O O O O Sm Sm Ga O O", "tags": "01001111001000010100011011110001001000001110110010001011111100011010110121211222221112211222122211121112112111222212111121112122211212222221211111111111111111111111", "positions_angstrom": [[7.958, 3.794, 7.653], [6.243, 5.661, 11.132], [5.118, 6.359, 5.353], [9.864, 5.05, 6.102], [2.905, 9.689, 9.573], [0.7, 2.831, 9.68], [3.239, 4.453, 10.992], [6.168, 8.336, 10.065], [9.252, 0.925, 7.804], [0.346, 1.408, 5.671], [4.611, 3.806, 11.695], [6.62, 9.999, 7.667], [1.799, 3.466, 8.615], [5.679, 4.941, 7.442], [5.818, 0.955, 5.494], [0.372, 8.188, 12.18], [1.825, 1.175, 6.349], [6.928, 7.112, 10.931], [1.164, 7.209, 6.56], [4.845, 2.131, 6.045], [5.746, 4.946, 5.809], [6.254, 3.531, 9.663], [7.242, 3.044, 11.829], [1.703, 10.051, 6.354], [0.869, 1.319, 10.344], [3.427, 6.051, 10.68], [8.372, 6.866, 13.612], [8.82, 5.311, 13.384], [5.318, 7.782, 7.683], [0.31, 5.913, 7.134], [3.46, 8.271, 6.008], [0.478, 1.683, 11.837], [8.858, 8.914, 8.833], [5.643, 9.071, 8.616], [3.103, 8.701, 10.816], [2.117, 8.838, 8.433], [7.311, 4.863, 5.344], [4.976, 3.59, 5.293], [1.847, 2.175, 7.637], [2.095, 8.552, 6.835], [9.447, 7.536, 9.427], [0.935, 9.619, 12.615], [7.823, 0.785, 10.067], [9.296, 1.217, 6.175], [9.713, 7.732, 13.185], [3.116, 3.79, 9.484], [4.357, 10.012, 8.934], [9.771, 6.56, 8.159], [8.272, 6.716, 10.15], [6.4, 3.652, 8.126], [5.002, 7.804, 6.083], [8.697, 2.614, 5.599], [0.033, 7.878, 10.588], [8.28, 0.032, 5.625], [10.365, 0.16, 9.884], [8.478, 0.832, 12.613], [1.969, 4.273, 11.909], [8.96, 0.046, 9.129], [7.355, 1.34, 11.562], [1.661, 7.159, 12.414], [6.719, 10.214, 6.03], [3.318, 1.574, 5.771], [5.481, 2.404, 7.555], [7.762, 2.139, 14.734], [8.232, 0.646, 14.312], [8.514, 4.124, 6.156], [2.309, 0.62, 10.032], [6.064, 8.851, 5.405], [6.133, 4.062, 11.148], [7.257, 7.576, 12.462], [1.253, 4.799, 7.866], [3.123, 7.308, 11.638], [6.234, 3.086, 21.566], [8.612, 10.063, 19.107], [7.698, 3.084, 22.958], [1.993, 9.078, 16.256], [10.182, 4.742, 19.732], [0.98, 6.586, 21.569], [0.981, 10.091, 21.565], [0.983, 3.09, 21.575], [8.956, 10.1, 21.368], [3.745, 8.34, 23.324], [10.032, 1.376, 19.653], [10.069, 10.104, 17.66], [5.244, 6.478, 17.442], [6.551, 4.832, 23.388], [3.708, 10.101, 21.369], [0.696, 1.325, 17.893], [7.3, 2.91, 17.613], [3.743, 4.838, 23.335], [5.121, 8.335, 21.859], [7.703, 6.583, 22.957], [2.776, 5.17, 18.503], [1.306, 8.339, 23.377], [8.959, 3.087, 21.376], [5.115, 1.337, 21.858], [4.597, 4.777, 16.319], [4.674, 10.038, 17.618], [5.259, 1.281, 15.978], [10.365, 1.339, 21.86], [4.641, 1.369, 19.589], [3.627, 10.569, 15.858], [3.727, 9.845, 19.317], [6.556, 8.334, 23.384], [4.19, 6.598, 19.127], [6.046, 1.383, 17.892], [7.703, 10.088, 22.954], [3.648, 3.318, 19.281], [7.338, 10.354, 17.509], [4.63, 3.184, 17.614], [2.453, 6.586, 22.954], [6.23, 10.086, 21.569], [2.452, 3.088, 22.963], [8.991, 4.838, 23.331], [9.722, 0.201, 14.738], [1.299, 1.336, 23.387], [9.933, 2.95, 17.573], [3.829, 0.456, 13.919], [1.785, 2.881, 18.704], [8.342, 5.18, 18.061], [8.99, 1.336, 23.333], [10.211, 8.45, 19.721], [4.956, 4.826, 19.816], [9.097, 6.638, 19.17], [6.548, 1.337, 23.383], [2.023, 1.413, 16.29], [3.741, 1.339, 23.331], [1.302, 4.84, 23.389], [10.368, 8.339, 21.856], [8.658, 3.005, 19.163], [1.015, 8.621, 17.991], [10.367, 4.836, 21.863], [7.869, 8.115, 18.648], [8.958, 6.589, 21.372], [8.995, 8.34, 23.325], [3.71, 6.584, 21.372], [2.452, 10.091, 22.953], [3.708, 3.091, 21.377], [5.115, 4.833, 21.863], [0.235, 6.7, 17.848], [6.232, 6.582, 21.572], [0.866, 4.679, 17.973], [5.063, 8.34, 19.784], [4.599, 8.781, 15.237], [5.914, 0.854, 12.022], [0.377, 0.69, 13.434], [7.11, 10.001, 14.52], [6.552, 8.417, 16.608], [3.158, 5.928, 15.715], [5.394, 9.423, 13.193], [7.495, 1.314, 19.538], [0.848, 4.413, 16.016], [1.918, 10.451, 18.761], [2.691, 7.616, 14.707], [5.369, 2.375, 14.08], [6.124, 4.392, 15.168], [2.702, 8.028, 18.909], [0.67, 2.462, 14.097], [3.604, 3.441, 14.966], [-0.044, 3.835, 12.564], [8.22, 4.158, 15.959], [1.888, 3.044, 15.342], [4.17, 7.489, 12.816], [7.8, 7.101, 15.081]]}, "notes_on_the_results": {"known_limit": "Where our DFT code holds a lanthanide's 4f shell in the core, it uses pslibrary's PAW files with an added f projector. That projector was set by agreement with VASP, so a repeat in VASP isn't wholly independent. "}, "run_times": ["melt and quench of 2 cells with the learned potential PET-MAD, 64 runs (164 atoms): 3,313 to 5,301 s each on 4 vCPUs (AMD EPYC, Intel Xeon).", "r²SCAN relaxation in our DFT code, 128 runs (164 atoms): 157 to 1,051 s each on 16 vCPUs (AMD EPYC, Intel Xeon).", "HSE06 single point in our DFT code, 4 runs (164 atoms): 526 to 1,251 s each on 16 vCPUs (AMD EPYC, Intel Xeon)."]}